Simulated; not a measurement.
{"formula": "CsFe2PdCl8", "space_group": "C2/m", "property": "orbital make-up of the electronic states", "method": {"name": "r²SCAN+U+rVV10 (U = 2.5 eV on Fe), with Löwdin's projections of the states", "program": "our DFT code", "known_error": "In our tests on eleven compounds of Cr to Ni, VASP's U, which acts on other orbitals than our DFT code's, gave the d states 1 to 9 points more of the valence edge, in one made the lowest empty state another band's, and moved the d states' centre up by up to 0.4 eV and the anion's p down by up to 0.6 in the five where those were compared, while another choice of orbitals often changes a share by 10 to 60% of itself."}, "notes": ["Our DFT code projects the states on free atoms' orbitals, made orthogonal by Löwdin's method, and our own script averages over energy, so counts and shares are approximate.", "A shell's centre is the mean energy of the middle 80% of its filled states, over all its element's atoms, and its marks are the means around their 10% and 90% points. Its count includes its share of the bonds, so a formally empty shell has one too.", "Energies are from the valence-band top, and states are counted down to −12 eV, or −17 for Cs 5p and Cl 3p. A shell may have gaps between its marks, so its centre is a mean and needn't be a level. Weight in a distant band can pull a mark far out, and the centre too.", "The U lowers the filled states of the shell that it acts on and raises the empty ones, so these figures depend on its size.", "The shares of the highest filled and the lowest empty state are means over any states that are degenerate with them. Those within 0.3 eV can differ, since a flatter band nearby can outweigh that state.", "The rest of the states lies in shells that aren't named, such as most elements' outer s, or in no orbital, as between the atoms. Most metals' empty p shells aren't projected on, so their neighbours' counts and shares take in part of that weight.", "The empty d shell of Cs isn't projected on, so the other atoms' shares take in part of that weight.", "These states are calculated without spin–orbit coupling, which would split Cs 5p.", "The remaining notes are on the crystal's structure and ground state.", "r²SCAN+U+rVV10 can choose the wrong magnetic order, or give one to a crystal that really has none."], "caution": "The crystal's structure or ground state is in some doubt; see the notes after the results.", "values": {"filled_shells": {"Cs 5p": {"electrons_per_atom": 6.0, "centre_eV": -7.64, "lower_mark_eV": -7.7, "upper_mark_eV": -7.2}, "Fe 3d": {"electrons_per_atom": 5.9, "centre_eV": -6.58, "lower_mark_eV": -7.5, "upper_mark_eV": -2.7}, "Pd 4d": {"electrons_per_atom": 9.0, "centre_eV": -1.38, "lower_mark_eV": -4.5, "upper_mark_eV": -0.5}, "Cl 3p": {"electrons_per_atom": 5.5, "centre_eV": -3.27, "lower_mark_eV": -5.2, "upper_mark_eV": -2.0}}, "shares_within_0.3_eV_of_the_valence_band_top_percent": {"Pd 4d": 41, "Cl 3p": 32, "Fe 3d": 21, "the rest": 6}, "shares_within_0.3_eV_of_the_conduction_band_bottom_percent": {"Fe 3d": 80, "Cl 3p": 15, "Pd 4d": 1, "the rest": 4}, "shares_of_the_highest_filled_state_percent": {"Pd 4d": 37, "Cl 3p": 31, "Fe 3d": 27, "the rest": 5}, "shares_of_the_lowest_empty_state_percent": {"Fe 3d": 81, "Cl 3p": 12, "Pd 4d": 2, "the rest": 5}}, "structure": {"cell": {"a": 12.553, "b": 6.71, "c": 8.675, "beta": 112.18}, "sites": [["Cs", "2a", 0, 0, 0], ["Fe", "4i", 0.1928, 0, 0.6608], ["Pd", "2d", 0, 0.5, 0.5], ["Cl", "4i", 0.1919, 0, 0.4085], ["Cl", "4i", 0.3667, 0, 0.8538], ["Cl", "8j", 0.0953, 0.2562, 0.7118]], "relaxed_in": "r²SCAN+U+rVV10 (U = 2.5 eV on Fe)", "starting_structure": "a calculated one from the Alexandria database"}, "ground_state": {"method": "r²SCAN+U+rVV10", "program": "our DFT code", "energy_above_hull_meV_per_atom": 99, "magnetic_order": "antiferromagnetic"}, "notes_on_the_results": {"notes": ["The highest energy at which Cs 5p holds most of the states is −7.57 eV, with no empty range between that and the next filled states.", "The remaining notes are on the crystal's structure and ground state.", "The crystal has moments on Pd, which has no U, and in our tests on such compounds the gap in r²SCAN+U+rVV10 was typically a third of HSE06's."]}, "run_times": {"this_property": ["Our DFT code, r²SCAN+U+rVV10 single point with density of states (24 atoms, 75 k-points, 405-point k-mesh for the density of states, spin-polarised): 11 min on 16 vCPUs (Intel Xeon)."]}}